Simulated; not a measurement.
{"formula": "RbNpS2", "space_group": "R-3m", "property": "magnetic ordering temperature, exchange couplings and magnons", "method": {"name": "r²SCAN+rVV10 fit to collinear orders' energies, with a classical Monte Carlo", "program": "The DFT code and UppASD 6.0.2", "known_error": "Our tests had too few crystals with such spins to give its error."}, "notes": ["These values belong to the calculated collinear order, which may well not be the real one, and another order would have others.", "The couplings are from the energies of collinear orders, with the relaxed crystal held. 14 runs were made, in cells of up to 16 atoms. The k-meshes have 40 to 100 points.", "The Curie–Weiss temperature is much rougher than an ordering temperature, and can have the wrong sign where couplings compete.", "With the same couplings, quantum spins S would have mean-field and Curie–Weiss temperatures (S + 1)/S times as large as these classical ones.", "The remaining notes are on the crystal's structure and ground state.", "A partly filled 5f shell has several states in r²SCAN, and a calculation can end in one that is up to 0.1 eV per atom above the lowest, with another gap and another ranking of the magnetic orders.", "The ground state's moments on neptunium are the spins alone, without the orbital moments that spin–orbit coupling brings. The real moments on neptunium, and their order, may be quite different, or they may vanish.", "r²SCAN puts the filled 5f levels of neptunium too high and the empty ones too low, so the real gap may be much wider than r²SCAN's.", "The ground state's two gaps alone don't show whether spin–orbit coupling has inverted the bands.", "With spin–orbit coupling a gap in r²SCAN+rVV10 is usually too narrow, unless the bands are inverted, so it needn't be nearer the real one than the gap without.", "r²SCAN+rVV10 can choose the wrong magnetic order, or give one to a crystal that really has none."], "caution": "Some of these results are doubtful; see the notes after them.", "structure": {"cell": {"a": 4.167, "c": 22.872}, "sites": [["Rb", "3a", 0, 0, 0], ["Np", "3b", 0, 0, 0.5], ["S", "6c", 0, 0, 0.2327]], "relaxed_in": "r²SCAN+rVV10", "starting_structure": "a calculated one from the Alexandria database"}, "values": {"curie_temperature_K": null}, "ground_state": {"method": "r²SCAN+rVV10", "program": "dft", "energy_above_hull_meV_per_atom": 0, "magnetic_order": "ferromagnetic", "kind_of_order_is_decided_in_this_method": false}, "notes_on_the_results": {"notes": ["The fit is too poor for any of the figures below to be given as a value. Such a misfit comes from couplings of more than two spins, from orbitals that are filled differently in different orders, or from longer couplings than could be fitted.", "They are fitted to E = −Σ J e·e over pairs of unit vectors, so a positive J favours parallel spins. There are 4 couplings, out to 8.3 Å, which take in those of longer bonds. Of the couplings, 3 are too small to tell from none, and taken as none. The fit misses the energies by 52 meV per spin, where those energies span 280 meV per spin. The spins are Np 4.0 μB, by the orders' net moments. Spin–orbit coupling is left out, and the functional describes the f moments of Np badly, so what follows may be far from the truth.", "The chief couplings in meV, each with the first atom's number of such neighbours: Np–Np −47.0 (6 at 8.33 Å).", "All of one atom's couplings add up to: Np −282 meV.", "Cooled in UppASD, the model ends in a spiral or canted state, 210 meV per spin below this order. In that state the Np–Np pairs at 8.33 Å that are parallel in this order have a mean cosine of −0.50.", "In a classical Monte Carlo (UppASD) the cooled state orders at 187 K, against 546 K in mean field. That state isn't the collinear order that was calculated. In one direction its order has next to no stiffness, since its layers or chains are hardly coupled or since couplings cancel, and a lone layer or chain of such spins never quite orders. So the Monte Carlo's figure is only an estimate: the temperature at which the order spreads across the finite sample that was simulated, or across one of its layers. Whether and where the real crystal orders would depend on its anisotropy and on quantum fluctuations, which are left out. The Curie–Weiss temperature is −1090 K for these classical spins.", "The remaining notes are on the crystal's structure and ground state.", "The magnetic order is undecided, since the lowest states are too close to rank with confidence.", "The gap depends on the order: in r²SCAN+rVV10 and on the same k-points, another state, with opposed spins and no net moment, has a gap that is 0.19 eV wider."]}, "run_times": {"this_property": ["r²SCAN+rVV10 single point, 6 runs (8 atoms, spin-polarised): from 85 s (100 k-points) to 6.3 min (80 k-points) on 4 vCPUs (Intel Xeon), summing to 18 min.", "r²SCAN+rVV10 single point, 8 runs (16 atoms, spin-polarised): from 76 s (40 k-points) to 7.6 min (48 k-points) on 16 vCPUs (Intel Xeon), summing to 28 min.", "UppASD, classical Heisenberg Monte Carlo temperature scan with the model's ground state (1 spin and 3 couplings per cell, supercells of some thousands of spins): 92 s on 16 vCPUs (AMD EPYC).", "Together these used 9.2 vCPU-hours."]}}